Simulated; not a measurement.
{"formula": "Mg2ZnAsN", "space_group": "P4/mmm", "property": "Bader charges", "method": {"name": "r²SCAN, with Bader's analysis of the density", "program": "our DFT code", "known_error": "In our tests on over 100 crystals, our DFT code's and VASP's mean charges of an element differed by 0.01 e in the median, and by about 0.3 e at most, in perchlorates, where our DFT code's match a calculation with all the electrons."}, "notes": ["A Bader charge is not an oxidation state: in a salt it's usually smaller, and in an alloy it also counts how the atoms share the space.", "Our own script averages the atoms' charges, and gives any maximum of the density on a bond between two like atoms of a non-metal or metalloid to those atoms."], "caution": "The crystal's structure or ground state is in some doubt; see the notes after the results.", "values": {"mean_charges_e": {"Mg": 1.68, "Zn": 0.82, "As": -2.06, "N": -2.12}, "mean_basin_volumes_Å3": {"Mg": 5.5, "Zn": 12.2, "As": 33.5, "N": 15.8}}, "structure": {"cell": {"a": 4.254, "c": 4.004}, "sites": [["Mg", "2e", 0, 0.5, 0.5], ["Zn", "1a", 0, 0, 0], ["As", "1c", 0.5, 0.5, 0], ["N", "1b", 0, 0, 0.5]], "relaxed_in": "r²SCAN", "starting_structure": "a calculated one from the Alexandria database"}, "ground_state": {"method": "r²SCAN", "program": "our DFT code", "energy_above_hull_meV_per_atom": 89, "magnetic_order": "none"}, "notes_on_the_results": {"notes": ["The remaining notes are on the crystal's structure and ground state.", "In r²SCAN, a gap as narrow as this crystal's is often half the real one, or less."]}, "run_times": {"this_property": ["Our DFT code, r²SCAN single point with Bader charges (5 atoms, 500 k-points): 7 s on 4 vCPUs (AMD EPYC)."]}}